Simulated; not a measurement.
{"formula": "In3SbTe6", "space_group": "P2_1/m", "property": "band gap under pressure", "method": {"name": "r²SCAN+rVV10, from cells of slightly less and more volume with the shape and atoms relaxed, at 0 K", "program": "dft", "known_error": "In our tests of r²SCAN on nine mostly stiff crystals without moments, the gap's dE/d ln V was on average 1.0 eV from the measured one and its dE/dP 7 meV per GPa, though a soft crystal's error per GPa can be many times that."}, "notes": ["Its molecules, chains or layers are only weakly bound to one another, so the modulus, and any slope per GPa, is rough.", "The slopes leave out spin–orbit coupling, which can change them.", "The remaining notes are on the crystal's structure and ground state.", "Without spin–orbit coupling, a narrow gap in r²SCAN+rVV10 of a compound of Sb, Te, Hg or Tl can be too wide as well as too narrow."], "caution": "Some of these results are doubtful; see the notes after them.", "values": {"gap_slope_with_pressure_meV_per_GPa": -64.9, "gap_slope_with_log_volume_eV": 1.44, "least_direct_gap_slope_with_log_volume_eV": 0.39, "hydrostatic_bulk_modulus_GPa": 22.2}, "structure": {"cell": {"a": 12.422, "b": 4.244, "c": 13.795, "beta": 116.33}, "sites": [["In", "2e", 0.0481, 0.25, 0.3363], ["In", "2e", 0.2968, 0.25, 0.0621], ["In", "2e", 0.649, 0.25, 0.6885], ["Sb", "2e", 0.2598, 0.25, 0.7575], ["Te", "2e", 0.0604, 0.25, 0.8132], ["Te", "2e", 0.2974, 0.25, 0.4362], ["Te", "2e", 0.4969, 0.25, 0.2756], ["Te", "2e", 0.6335, 0.25, 0.0516], ["Te", "2e", 0.8449, 0.25, 0.897], ["Te", "2e", 0.8662, 0.25, 0.4078]], "relaxed_in": "r²SCAN+rVV10", "starting_structure": "a calculated one from the Alexandria database"}, "ground_state": {"method": "r²SCAN+rVV10", "program": "dft", "energy_above_hull_meV_per_atom": 62, "band_gap_eV": 0.17, "band_gap_with_spin_orbit_eV": 0.16, "magnetic_order": "none"}, "notes_on_the_results": {"notes": ["With 1% less and more volume (steps of 0.01 in ln V), and the shape and atoms relaxed, the pressure changes by +0.23 and −0.21 GPa, which is a bulk modulus of 22.2 GPa. Each 1% of volume changes a by 0.39%, b by 0.08% and c by 0.39%, and the angles too.", "The r²SCAN+rVV10 gap changes by −13 meV when squeezed and by +15 meV when stretched, so dE/d ln V is 1.44 eV and dE/dP is −64.9 meV per GPa.", "The least direct gap changes by −2 meV when squeezed and by +5 meV when stretched, so its dE/d ln V is 0.39 eV and its dE/dP is −17.5 meV per GPa. The two sides differ, so that slope is rough.", "A slope of under 1 eV in the volume is within the method's error, so even its sign is unsure.", "The remaining notes are on the crystal's structure and ground state.", "The ground state's band edges weren't searched for again with spin–orbit coupling, so its gap with that may be too wide."]}, "run_times": {"this_property": ["r²SCAN+rVV10 relaxation in a fixed cell, 7 runs (20 atoms, 70 k-points): from 21 s (1 step) to 89 s (7 steps) on 16 vCPUs (AMD EPYC), summing to 6.8 min.", "r²SCAN+rVV10 single point with band energies, 3 runs (20 atoms, 40 k-points, bands at 86 k-points): 34 to 35 s each on 16 vCPUs (AMD EPYC), summing to 1.7 min.", "Together these used 2.3 vCPU-hours."]}}